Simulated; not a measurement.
{"formula": "TaRuZn", "space_group": "Cmcm", "property": "Bader charges", "method": {"name": "r²SCAN, with Bader's analysis of the density", "program": "our DFT code", "known_error": "In our tests on over 100 crystals, our DFT code's and VASP's mean charges of an element differed by 0.01 e in the median, and by about 0.3 e at most, in perchlorates, where our DFT code's match a calculation with all the electrons."}, "notes": ["A Bader charge is not an oxidation state: in a salt it's usually smaller, and in an alloy it also counts how the atoms share the space.", "Our own script averages the atoms' charges, and gives any maximum of the density on a bond between two like atoms of a non-metal or metalloid to those atoms.", "Electrons between the atoms, as in an electride, count as an atom's unless the density has a maximum there.", "The values leave out spin–orbit coupling."], "structure": {"cell": {"a": 4.186, "b": 8.831, "c": 5.016}, "sites": [["Ta", "4c", 0, 0.2821, 0.25], ["Ru", "4c", 0, 0.6045, 0.25], ["Zn", "4a", 0, 0, 0]], "relaxed_in": "r²SCAN", "starting_structure": "a calculated one from the Alexandria database"}, "values": {"mean_charges_e": {"Ta": 1.29, "Ru": -1.34, "Zn": 0.05}, "mean_basin_volumes_Å3": {"Ta": 14.5, "Ru": 19.4, "Zn": 12.5}}, "ground_state": {"method": "r²SCAN", "program": "our DFT code", "energy_above_hull_meV_per_atom": 78, "magnetic_order": "none"}, "run_times": {"this_property": ["Our DFT code, r²SCAN single point with Bader charges (6 atoms, 960 k-points): 32 s on 4 vCPUs (AMD EPYC)."]}}